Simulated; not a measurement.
{"property": "binding of a point defect to a dislocation", "host": "ZnTe", "host_structure": "zinc-blende", "dislocation": "30° Shockley partial", "burgers_vector": "1/6⟨112⟩, 2.50 Å long", "line": "⟨110⟩", "glide_plane": "{111}", "core": "Zn core", "form": "glide set, unreconstructed", "defect": "interstitial Cl", "series": ["Interstitials at the 30° Shockley partial (Zn core) in ZnTe, by defect", "Interstitial Cl at the dislocations of ZnTe, by dislocation"], "definition": "The defect's energy in the perfect crystal less that at its best place found at the core, each over the same cell without it, so that a positive value means attraction. The defect is defined by the atoms added and removed, and may take any shape. The main value has the Fermi level at the middle of each method's own gap, and on each side the charge that HSE06 makes stable there, among those found. The cores' own bands keep their filling.", "cell": "A periodic cell of 576 atoms, 17.3 Å long along the line, has two straight dislocations of opposite sign, joined by a ribbon of intrinsic stacking fault. Each lies 21 Å from the nearest other, and the cell was strained to cancel its mean stress, except along the line. The two cores are chemically unlike, and can carry opposite charges, which shifts each one's electrostatic potential. One dislocation takes the defect.", "method": "Plane-wave PAW DFT in our DFT code, at 0 K, with no vibrations or spin–orbit coupling. Every run has a cutoff of 330 eV (the middle of its fade, and below the program's default for many elements), with our DFT code's larger frozen core for Te, and Gaussian smearing of 0.01 eV. r²SCAN relaxed the structures, at its own lattice. The values in HSE06 and a dielectric-dependent r²SCAN hybrid (12.7% exact exchange, which is 1/ε∞ in r²SCAN) are single points on those. Each supercell's energy follows our DFT code's search for lower electronic states, magnetic ones included. The reference is a perfect supercell of 576 atoms with the same length along the line. Forces are under 0.02 eV/Å, at the k-point (¼, ¼, ¼). Charged cells have Kumagai and Oba's correction, with r²SCAN's static permittivity (a mean of 10.5), and the two cells are aligned by the potential at the atoms farthest from the cores. A charge counts only where our own test finds its carriers bound to the defect, and not spread through the cell or along a core. A carrier that only a hybrid's own relaxation would trap is missed.", "search": "At the core the learned potential PET-MAD made 96 relaxations, from unlike hollows and other places and from random leaps. At each charge of the main search another learned potential relaxed 76 starts. DFT relaxed 18 structures: the lowest of those, and at other charges its own lowest. The perfect crystal was searched likewise, with 11 in DFT.", "known_errors": "This kind of calculation missed its small check against measurements. In Si, r²SCAN binds neutral O 44% and neutral B 90% more strongly than measured, and neutral Au 53% more weakly, though measurements average over sites. A weaker check of sites, mostly against images of nitride alloys, passed with 9 of 10: in eight cases in GaN, AlN and diamond (four from one experiment) r²SCAN puts the solute on the observed side of the core, as its size alone would, and in GaN it picks the dislocation that gathers more Al, but not the one that gathers more Mg. Binding energies in other hosts, and the charge levels, are unchecked. In 15 repeats, a cell with 1.8 times the atoms changed r²SCAN's binding by 0.025 eV (3%) on average, and by up to 0.08 eV (20%) for a charged dopant in GaAs. In 5, a longer line changed it by 0.016 eV (1%) on average. In 29 random cases, two searches from different seeds, one twice as wide and neither with exchanges of atoms, gave main values within 0.05 eV in 25. For a vacancy and an interstitial in SiC they differed by 0.6 and 0.7 eV (19 and 66%). In 6 cases the energy at some charge differed by over 0.1 eV, so the other charges and the levels are less sure. On 67 bindings in 14 semiconductors, r²SCAN in VASP differed by 0.024 eV (2%) on average, and at most by 0.18 eV (43%), for Cu in InP. That leaves out five in which VASP ended in another spin state, and those in which it gave no value. In 58 tests of r²SCAN, PBEsol and RPBE on small cells, these settings gave forces within 0.5% of those at 600 eV with the default cores.", "doubts": ["A charged defect's binding here includes the electrostatic potential of a charged line, which depends on the distance to the other core, and in a real crystal on its screening."], "charge": {"at_the_core": -1, "in_the_perfect_crystal": -1}, "binding_energy_eV": {"r²SCAN": 2.12, "HSE06": 2.1, "dielectric-dependent r²SCAN hybrid": 2.15}, "agreement": "All find attraction. They span 0.05 eV, or 2% of their mean size.", "by_charge": {"+1": {"r²SCAN at the core": "leaves holes in a band", "r²SCAN in the perfect crystal": "1 Zn + 1 Te at 2.37–2.46 Å, 0.0 μB"}, "0": {"r²SCAN at the core": "leaves holes in a band", "r²SCAN in the perfect crystal": "2 Zn + 1 Te at 2.27–2.83 Å, 1.0 μB"}, "−1": {"r²SCAN at the core": "2 Zn at 2.33 Å, 0.0 μB", "r²SCAN in the perfect crystal": "4 Zn at 2.54–2.55 Å, 0.0 μB", "binding_eV": {"r²SCAN": 2.12, "HSE06": 2.1}}, "−2": {"r²SCAN at the core": "2 Zn at 2.33 Å, 1.0 μB, but not stable while the clean core is neutral, so the core itself may hold these carriers", "r²SCAN in the perfect crystal": "not calculated"}, "−3": {"r²SCAN at the core": "2 Zn at 2.33–2.34 Å, 0.0 μB, but not stable while the clean core is neutral, so the core itself may hold these carriers", "r²SCAN in the perfect crystal": "not calculated"}}, "charge_levels": {"about": "Transitions between the charges that count, in eV above the perfect crystal's valence edge, so with no shallow, hydrogen-like ones. HSE06 has only the charges that r²SCAN makes stable, or nearly so, in or near its gap, at the core or in the crystal. The core's are given only within the window in which the clean core stays neutral, as judged by the clean array's bands and by opening or forming a bond to trap two carriers, with like trials of one.", "r²SCAN": {"crystal's_gap": 1.8, "in_the_perfect_crystal": {"+1/−1": 0.54}, "window": [0.44, 1.04], "at_the_core": "none found", "binding_eV_with_the_Fermi_level_at_the_window's_ends": [1.93, 2.12]}, "HSE06": {"crystal's_gap": 2.24, "in_the_perfect_crystal": {"+1/−1": 0.8}, "window": [0.5, 1.39], "at_the_core": "none found", "binding_eV_with_the_Fermi_level_at_the_window's_ends": [1.5, 2.1]}}, "by_place": {"about": "r²SCAN's binding at each unlike place that it relaxed, with the charge −1 there and in the perfect crystal.", "columns": ["x from the core's middle (Å)", "y", "the clean site's volume (% over the crystal's)", "nearest atoms", "binding (eV)"], "rows": [[0.0, -0.9, 6.9, "2 Zn at 2.33 Å", 2.12], [0.0, 0.1, 5.3, "2 Zn at 2.31 Å", 2.09]]}, "structures_in_r²SCAN": {"about": "Of the main states. Atoms are given in Å from the guest, with z along the line, and at the core y normal to {111}. The crystal's nearest neighbours are 2.65 Å apart. An interstitial's clean site is the six nearest atoms of the clean cell. A Löwdin charge depends on its basis, and suits only a comparison of the two places.", "clean_core": {"period_ang": 4.32, "in_8.65_ang_of_line": {"rings_of_3_4_5_or_7_atoms": {}, "atoms_without_their_four_usual_neighbours": {"Zn bonded to 3 Te": 2}}, "shortest_and_longest_bonds_ang": {"Zn–Te": [2.56, 2.72]}, "least_and_greatest_bond_angle_deg": [93, 125]}, "at_the_core": {"ang_from_the_core's_middle": 0.9, "side": "away from the extra half-plane (stretched)", "clean_site's_Voronoi_volume_percent_over_the_crystal's": 6.9, "electron's_potential_energy_at_the_clean_site_over_the_far_atoms'_eV": -0.56, "nearest_atoms": "2 Zn at 2.33 Å", "host_atoms_that_moved_over_0.3_bonds": 0, "Lowdin_charge_e": -0.69, "moment_added_to_the_cell_muB": 0.0, "charge_correction_eV": 0.07, "atoms": ["Cl 0.00 0.00 0.00", "Zn -0.18 0.96 -2.11", "Zn 0.15 0.95 2.12", "Te 2.52 -0.14 1.94", "Te -2.55 -0.12 -1.93", "Te 2.18 -0.07 -2.71", "Te -2.21 -0.07 2.73", "Zn 3.44 0.76 -0.41", "Zn -3.47 0.75 0.43", "Zn -1.99 -2.72 -1.34", "Zn 1.98 -2.74 1.37", "Te -0.59 -3.53 0.90", "Te -0.03 3.56 -2.11", "Te 0.02 3.55 2.24", "Zn -1.94 -2.71 3.00", "Zn 1.96 -2.73 -3.00", "Zn -1.26 4.41 0.09"]}, "in_the_perfect_crystal": {"nearest_atoms": "4 Zn at 2.54–2.55 Å", "host_atoms_that_moved_over_0.3_bonds": 0, "Lowdin_charge_e": -0.68, "moment_added_to_the_cell_muB": 0.0, "charge_correction_eV": 0.07, "atoms": ["Cl 0.00 0.00 0.00", "Zn 1.20 -0.85 -2.07", "Zn -2.40 -0.85 0.00", "Zn 0.00 2.55 0.00", "Zn 1.20 -0.85 2.08", "Te 1.33 1.88 -2.29", "Te -1.33 -1.88 -2.29", "Te 1.33 1.88 2.29", "Te -1.33 -1.88 2.30", "Te 2.65 -1.88 0.00", "Te -2.65 1.88 0.00"]}}, "run_times": ["r²SCAN relaxation of the host alone in the dipole's cell, with a search for lower electronic states, in our DFT code (576 atoms): 57 s on one H100.", "a search of a defect's sites and shapes, with the learned potential PET-MAD, 2 runs (576 atoms): 325 to 418 s each on 16 vCPUs (AMD EPYC 9755).", "r²SCAN relaxation of the defect in the dipole's cell, with a search for lower electronic states, in our DFT code, 18 runs (577 atoms): 57 to 352 s each on one H100.", "relaxations with a learned potential, and not DFT, 10 runs (577 atoms): 5 to 21 s each on one shared H100.", "r²SCAN relaxation of the host after the guest has left, in the dipole's cell, with a search for lower electronic states, in our DFT code, 4 runs (576 atoms): 71 to 76 s each on one H100.", "HSE06 single point of the defect in the dipole's cell, with a search for lower electronic states, in our DFT code, 2 runs (577 atoms): 128 to 138 s each on one H100.", "HSE06 single point of the host alone in the dipole's cell, with a search for lower electronic states, in our DFT code (576 atoms): 124 s on one H100.", "r²SCAN relaxation of carriers that the clean core traps, in the dipole's cell, with a search for lower electronic states, in our DFT code, 6 runs (576 atoms): 71 to 359 s each on one H100.", "HSE06 single point of carriers that the clean core traps, in the dipole's cell, with a search for lower electronic states, in our DFT code, 3 runs (576 atoms): 129 to 148 s each on one H100.", "dielectric-dependent r²SCAN hybrid single point of the defect in the dipole's cell, with a search for lower electronic states, in our DFT code (577 atoms): 179 s on one H100.", "dielectric-dependent r²SCAN hybrid single point of the host alone in the dipole's cell, with a search for lower electronic states, in our DFT code (576 atoms): 190 s on one H100.", "r²SCAN relaxation of the host alone in the perfect supercell, with a search for lower electronic states, in our DFT code (576 atoms): 49 s on one H100.", "r²SCAN relaxation of the defect in the perfect supercell, with a search for lower electronic states, in our DFT code, 11 runs (577 atoms): 53 to 132 s each on one H100.", "HSE06 single point of the defect in the perfect supercell, with a search for lower electronic states, in our DFT code, 2 runs (577 atoms): 134 to 141 s each on one H100.", "HSE06 single point of the host alone in the perfect supercell, with a search for lower electronic states, in our DFT code (576 atoms): 127 s on one H100.", "dielectric-dependent r²SCAN hybrid single point of the defect in the perfect supercell, with a search for lower electronic states, in our DFT code (577 atoms): 184 s on one H100.", "dielectric-dependent r²SCAN hybrid single point of the host alone in the perfect supercell, with a search for lower electronic states, in our DFT code (576 atoms): 191 s on one H100."]}